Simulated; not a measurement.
{"formula": "Y6Ga2O", "space_group": "P2_1/c", "property": "orbital make-up of the electronic states", "method": {"name": "r²SCAN, with Löwdin's projections of the states", "program": "our DFT code", "known_error": "In our tests on 61 crystals, our DFT code and VASP agreed within 0.05 eV on a centre and 1 point on a share nine times in ten, but another choice of orbitals often changes a share by 10 to 60% of itself, and typically moves a centre by 0.1 eV, or by 0.3 for an early metal's d and 0.7 for a metal's p."}, "notes": ["Our DFT code projects the states on free atoms' orbitals, made orthogonal by Löwdin's method, and our own script averages over energy, so counts and shares are approximate.", "A shell's centre is the mean energy of the middle 80% of its filled states, over all its element's atoms, and its marks are the means around their 10% and 90% points. Its count includes its share of the bonds, so a formally empty shell has one too.", "What a shell has below the lowest energy that is counted, as in the 2s bands of N, O and F, is left out, so its count can be short.", "Energies are from the Fermi level, and states are counted down to −12 eV, or −17 for Ga 4s. A shell may have gaps between its marks, so its centre is a mean and needn't be a level. Weight in a distant band can pull a mark far out, and the centre too.", "Densities of states are of both spins, and are converged to about 5%, except beside narrow peaks and in dips. Those at the Fermi level are averaged over about 0.1 eV, so beside a steep edge they take in its tail.", "The rest of the states lies in shells that aren't named, such as most elements' outer s, or in no orbital, as between the atoms. Most metals' empty p shells aren't projected on, so their neighbours' counts and shares take in part of that weight.", "The d shell of Y is wide enough to take in part of the neighbours' states, so its weight in the filled states and at the Fermi level can be too high.", "The remaining notes are on the crystal's structure and ground state.", "r²SCAN can give a metal moments that are too large, or that the real one lacks, and can choose the wrong order."], "values": {"filled_shells": {"Y 4d": {"electrons_per_atom": 1.9, "centre_eV": -1.59, "lower_mark_eV": -5.5, "upper_mark_eV": -0.4}, "Ga 4s": {"electrons_per_atom": 1.2, "centre_eV": -6.31, "lower_mark_eV": -6.9, "upper_mark_eV": -4.5}, "Ga 4p": {"electrons_per_atom": 2.7, "centre_eV": -1.59, "lower_mark_eV": -2.9, "upper_mark_eV": -0.6}, "O 2p": {"electrons_per_atom": 4.9, "centre_eV": -5.69, "lower_mark_eV": -6.0, "upper_mark_eV": -4.9}}, "states_at_the_fermi_level_per_eV_per_atom": 0.41, "mean_states_per_eV_per_atom_in_ranges_from_the_fermi_level": {"−1.5 to 0 eV": 0.8, "−0.3 to 0 eV": 0.38, "0 to 0.3 eV": 0.61, "0 to 1.5 eV": 0.82}, "shares_at_the_fermi_level_percent": {"Y 4d": 84, "Ga 4p": 8, "O 2p": 1, "the rest": 6}, "states_at_the_fermi_level_per_eV_per_atom_of_its_element": {"Y 4d": 0.52, "Ga 4s": 0.008, "Ga 4p": 0.15, "O 2p": 0.035}}, "structure": {"cell": {"a": 6.362, "b": 7.455, "c": 11.31, "beta": 123.22}, "sites": [["Y", "4e", 0.1284, 0.0305, 0.2472], ["Y", "4e", 0.215, 0.6931, 0.0547], ["Y", "4e", 0.3745, 0.169, 0.0537], ["Ga", "4e", 0.3051, 0.1091, 0.7494], ["O", "2a", 0, 0, 0]], "relaxed_in": "r²SCAN", "starting_structure": "a calculated one from the Alexandria database"}, "ground_state": {"method": "r²SCAN", "program": "our DFT code", "energy_above_hull_meV_per_atom": 50, "magnetic_order": "ferromagnetic"}, "notes_on_the_results": {"notes": ["Within 1.5 eV of the Fermi level the density of states, per eV and atom and averaged over about 0.1 eV, is highest (1.21) at −0.80 eV. It stays above half of that from −1.53 to −0.33 eV, which reaches beyond those 1.5 eV. Within 1.5 eV of the Fermi level it is lowest (0.37) at −0.15 eV."]}, "run_times": {"this_property": ["Our DFT code, r²SCAN single point with density of states (18 atoms, 120 k-points, 693-point k-mesh for the density of states, spin-polarised): 3.9 min on 16 vCPUs (AMD EPYC)."]}}